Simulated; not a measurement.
{"formula": "MgSnF4", "space_group": "P-1", "property": "lattice thermal conductivity", "of": {"temperature_K": 600}, "method": {"name": "the phonons' Boltzmann equation with three-phonon, four-phonon and isotope scattering, and wave-like tunnelling between branches, on forces from r²SCAN", "program": "The DFT code, phono3py 4.13 and FourPhonon 1.3, with our own scripts for the force constants", "known_error": "In our tests near 300 K, some in PBEsol, crystals that were too anharmonic for this method or had imaginary modes came out at 0.3 to 4 times the measured value."}, "notes": ["The crystal is taken as perfectly ordered, and any mixing of its elements on one kind of site, as in a solid solution, would usually lower the conductivity, and greatly if their masses differ widely.", "An element's sites are numbered in the order in which the structure lists them.", "Wavevectors q are in the reciprocal axes of the conventional cell.", "The values leave out spin–orbit coupling.", "The remaining notes are on the crystal's structure and ground state.", "The gap of a halide in r²SCAN is typically 25 to 35% too narrow, by our tests."], "caution": "Some of these results are doubtful; see the notes after them.", "structure": {"cell": {"a": 4.967, "b": 5.423, "c": 6.6, "alpha": 73.39, "beta": 71.06, "gamma": 89.87}, "sites": [["Mg", "1a", 0, 0, 0], ["Mg", "1e", 0.5, 0.5, 0], ["Sn", "2i", 0.231, 0.7337, 0.5722], ["F", "2i", 0.0183, 0.9669, 0.3066], ["F", "2i", 0.1864, 0.4475, 0.298], ["F", "2i", 0.2425, 0.3382, 0.8856], ["F", "2i", 0.3367, 0.8193, 0.8846]], "relaxed_in": "r²SCAN", "starting_structure": "a calculated one from the Alexandria database"}, "values": {"conductivity_W_per_m_K": null}, "ground_state": {"method": "r²SCAN", "program": "dft", "energy_above_hull_meV_per_atom": 27, "magnetic_order": "none"}, "notes_on_the_results": {"notes": ["The conductivity isn't settled, since at 600 K the calculated widths of its phonons are on average 27.1% of their frequencies, counting none as over 100%, and we trust this perturbation theory only up to 8%. Without four-phonon scattering, whose calculated rates are unsure once they are so high, the mean width would be 15.5%. The fitted force constants give no imaginary phonon.", "The solution itself came to 0.99 W/(m K), as a mean over directions. That and the figures below may be far off, and count as no values. In our tests, crystals that were too anharmonic mostly came out at 0.4 to 0.9 times their measured conductivities, but CuI at 4 times. The force constants were fitted to the forces in 142 randomly displaced supercells, with Born charges found by perturbation theory with r²SCAN.", "By direction, the solution came to 1.05 W/(m K) along a, 1.08 along b and 0.95 along c, and its principal values are 0.79, 1.05 and 1.14. The lowest lies 26° from the normal to a and b.", "The heat capacity is 2.98 MJ/(m³ K). In displacements as large as classical thermal motion's, the cubic forces are 29% of the harmonic ones. The strongest bonds set that figure, which says little of a loosely held atom. Over all the modes, most of which carry little heat, the phonons' widths are on average 27.1% of their frequencies, and would be 15.5% without four-phonon scattering. Four-phonon collisions make 39% of the scattering of those that carry the heat.", "Half of the heat is carried by phonons below 127 cm⁻¹, and nine tenths below 424, in a spectrum that reaches 558. Half is carried by free paths of over 0.29 nm, in modes that hold 7.0% of the heat capacity. Half is carried by phonons that are faster than 2.0 km/s, and half by those that live longer than 0.16 ps. These medians follow whichever modes still carry the heat, so more scattering can raise them.", "By frequency, in steps of 50 cm⁻¹ from zero, the shares of the heat are 32, 14, 7, 7, 7, 7, 7, 7, 5 and 5%, with 3% above 500. By branch, counted from the lowest at each wavevector, the first 6 carry 9, 18, 12, 4, 3 and 2%, and the other 30 together 52%.", "These are the 8 modes with the largest shares of the heat on this mesh of 693 wavevectors, each with its number of equivalent wavevectors, its frequency, speed and lifetime, and their joint share: branch 3 at q = (1/11, 0, 0), ×2, 26 cm⁻¹, 3.8 km/s, 3.7 ps, 2.5%; branch 2 at q = (1/11, 0, 0), ×2, 20 cm⁻¹, 3.0 km/s, 5.7 ps, 2.4%; branch 1 at q = (1/11, 0, 0), ×2, 16 cm⁻¹, 2.5 km/s, 8.0 ps, 2.2%; branch 1 at q = (1/11, 0, 1/7), ×2, 20 cm⁻¹, 2.7 km/s, 3.6 ps, 1.4%; branch 2 at q = (1/11, 0, 1/7), ×2, 25 cm⁻¹, 2.7 km/s, 3.3 ps, 1.3%; branch 3 at q = (0, 1/9, 0), ×2, 29 cm⁻¹, 4.0 km/s, 1.5 ps, 1.2%; branch 3 at q = (0, 0, 1/7), ×2, 30 cm⁻¹, 3.7 km/s, 1.6 ps, 1.2%; branch 3 at q = (1/11, 0, 1/7), ×2, 40 cm⁻¹, 4.3 km/s, 0.89 ps, 0.9%. The modes nearest Γ also stand for the longer waves that the mesh misses, so their shares, and those of the lowest frequencies, depend on the mesh. The four-phonon rates are sampled at random, so the lifetime and share of a mode that is scattered mostly that way can be far off.", "It would be 25% higher without four-phonon scattering, the same with one isotope of each element, and the same by relaxation times. Tunnelling between modes gives 74% of it, or 0.73 W/(m K), which is left out of the shares of the heat above. Our own correction for the longest sound waves, which phono3py's mesh samples poorly, gives 2% of the conductivity. In grains of 100 nm, whose walls scatter every phonon, it is 0.99 W/(m K), or 100% as much. That includes 0.73 W/(m K) of tunnelling, which was calculated again with the walls' scattering added to the modes' widths. Of the heat in those grains, tunnelling aside, half is carried below 135 cm⁻¹ and nine tenths below 426, and the lowest three branches carry 38%. With tunnelling, the conductivity within such a grain is 1.04 W/(m K) along a, 1.07 along b and 0.94 along c. Tunnelling isn't calculated again for the mean values without four-phonon scattering and with one isotope of each element, but is held at 0.73 W/(m K).", "By the fitted force constants, the lowest optical mode at Γ is 57 cm⁻¹, with 46% of its kinetic energy on F (19% on F3 and 10% on F1), 43% on Sn and 11% on Mg; and the lowest mode of the waves that double the cell, at q = (1/2, 1/2, 0), is 20 cm⁻¹, with 96% of its kinetic energy on Sn. Under 40 cm⁻¹ the fit can be off by tens of cm⁻¹, and can hide a weak instability. A mode can be low because its atoms are heavy, so these shares needn't show which atom is held most loosely.", "At 600 K its phonons are strongly damped. Heat then also shifts their frequencies, which is left out, and can change the value by a third or more.", "In its harmonic spectrum, by frozen waves, a mode at Γ or on the zone's boundary is too soft, beside the calculation's noise, to be sure of its frequency or that it's real.", "The remaining notes are on the crystal's structure and ground state.", "Learned potentials relaxed some other structures of this formula and put them higher, and DFT didn't calculate them, so one may still be lower."]}, "run_times": {"this_property": ["Drawing of randomly displaced supercells: 3 s on 4 vCPUs (Intel Xeon).", "r²SCAN single point, 42 runs: from 5 s (60 atoms, 6 k-points) to 12 s (60 atoms, 12 k-points) on 16 vCPUs (AMD EPYC), summing to 6.0 min.", "r²SCAN single point, 104 runs: from 6 s (36 atoms, 2×2×2 k-mesh) to 28 s (48 atoms, 2×2×2 k-mesh) on 4 vCPUs (AMD EPYC), summing to 28 min.", "r²SCAN DFPT permittivity and Born charges with their ground state (12 atoms, 60 k-points, further k-points of its own for the field's response): 14 s on 16 vCPUs (AMD EPYC).", "phono3py and FourPhonon, phonon Boltzmann transport with three-phonon scattering and randomly sampled four-phonon processes, after a fit of force constants to given forces (12 atoms, 693 three-phonon q-points): 7.0 min on 16 vCPUs (Intel Xeon).", "Together these used 5.4 vCPU-hours."]}}